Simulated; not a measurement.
{"film": "Ir", "face": "Ir(211)", "precursor": "IrF6", "co_reactants": ["HCOOH"], "about": "A calculated cycle of thermal atomic layer deposition (ALD), in growth on one face of the film itself, so it says nothing of nucleation on another material. Its values are calculated, and use a measurement only where they say so. The precursor and the process may never have been tried, and volatility wasn't calculated. * marks an adsorbed species, (g) a gas and (s) a solid. Formulas show which atoms are joined, and no multiple bonds.", "caveat": "In rev-vdW-DF2's tests of this slab with Cl, CO and an adatom, a finer k-mesh than the energies' moved an energy of adsorption by up to 0.008 eV (0.4%), a wider cell (where the site was the same) by 0.009 eV (0.5%), and more held layers by 0.02 eV (1.2%), where the percentages are of those energies' mean size.", "series": ["Thermal ALD on Ir(211) with HCOOH, in which the metal's precursor changes", "Thermal ALD on Ir(211) from IrF6, in which the co-reactant changes", "Thermal ALD from IrF6 and HCOOH, in which the film or its face changes"], "conditions": "IrF6 at 10 Pa for 2 s, then HCOOH at 100 Pa for 10 s, each followed by 5 s in vacuum.", "method": {"slab": "The slab was cut from the crystal at rev-vdW-DF2's lattice (a = 3.859 Å), and is 8.5 Å thick, with its lowest 50% of atoms held. It has (111) terraces three atoms wide, between (100) steps.", "dft": "Plane-wave PAW DFT in our DFT code. Each adsorbed fragment and each step was calculated alone on a slab about 11 to 14 Å wide. Learned potentials proposed poses and paths, and rev-vdW-DF2 gave the structures and the adsorbates' harmonic vibrations. r²SCAN+rVV10, optB88-vdW and RPBE are single points on those. optB88-vdW is close kin to rev-vdW-DF2, so their agreement shows little. RPBE has no dispersion, and can leave a molecule unbound on those structures, which acts as a false barrier to its landing, so its kinetics means little for bulky precursors.", "network": "The steps were listed by rule: the loss of each ligand, the scissions of small fragments, chosen transfers of H and of ligands, and the ways to volatile products. A step outside that list may be faster. A metal complex or silane that any of our cycles doses is taken only in the pose in which it lands, even where a step makes it on the face. Some have a form that is lower by 0.2 to about 2 eV, so such a step can be far too slow. No step here joins C* to C2*, which can matter. ", "rates": "Harmonic transition-state theory, on the adsorbates' own modes less a saddle's lowest, with those under 50 cm⁻¹ raised to that, and ideal gases with their full entropy. There's no tunnelling, and equivalent paths count once. Diffusion and a molecule's landing in its adsorbed state are assumed to have no barrier. An atom joins or leaves a solid, with no barrier, as a bare adatom. On a flat face a lone one usually lies well above the solid, so the last ligand may leave more easily at a real step or island. A metal atom can also do so with one of the face's O, as at a kink, and in a further run with one halogen. Either can give etching, which may or may not be real. Where DFT's layers of a compound film's own elements, or of Al or Zn, gather into islands, atoms also pass straight between those and the solids, which can speed etching as well as growth, though a step's values are a lone adatom's. Other atoms first have to leave theirs.", "simulation": "Our own mean-field rate equations, with 15 sites a nm² and nothing fitted to measurements, ran from the clean face for up to 100 cycles. Residues can go on building up for thousands, so even a growth that isn't marked as still changing may later fall, or stop. By-products never return, one with a metal, Si or B but no C or H leaves no faster than its vapour pressure in that functional allows (where it isn't also a reactant, and the calculated solids and 100 Pa of O2 can make it up; RPBE's is often many powers of ten above the others', and can give false etching), and the face keeps its structure. In a cycle, residues stay on top and block the face, and a solid that their chemical potentials favour is only noted. The precursor was also run by itself, on the steps that all its cycles on this face share, and once more with its metal's carbides, nitrides, oxides and phosphides free to grow and one atomic layer of the film within reach. Any carbon of its own can also become graphite, with no barrier, in a third such run, and in no other. In those three its own O, and its N except on a nitride, are crowded as its other fragments are. No other solid has a surface of its own, so the model can miss the growth of an oxide that ends a real window. The cycles ended sooner only where they repeated exactly, or were very slow to integrate. Any others are marked as still changing if their deposit varied by over 5% plus 0.005 atoms a nm² in the last 30, unless they swing. A swing's mean can depend on the time steps. Bare foreign adatoms that are under 1e-20 a site name no solid, unless the face also holds islands of them, or bare carbon chains.", "crowding": "A fragment's binding weakens as in DFT's layers of it, or of one with the same two or more atoms other than H, and steeply beyond the densest, which a small cell can make too sharp for a large ligand. Any other, and NH3, is raised by the layer's spreading pressure times its van der Waals footprint, and if it's volatile by at most its binding. Any attraction in DFT's layers is left out, unless single atoms gather into islands. A gas with a calculated vapour pressure counts as volatile above 1e-4 Pa, a sharp switch that can itself start or stop the growth. Only this cycle's own layers lend their curves, so another cycle on this face may crowd the same fragment differently. A molecule that may lie on top of the layer takes almost no room, so one that evaporates slowly can pile up past a layer. A metal complex's saddle is raised as its reactants are, and any other by the mean of its two sides. There are no hydrogen bonds between unlike species, so NH3 and H2O are hindered too much. In 5678 of our rev-vdW-DF2 calculations of a fragment or a saddle in a layer of another, made after this rule was chosen, the mean rise was 0.52 eV, and 0.80 eV by this rule, whose mean error was 0.50 eV (77% of the rises' mean size). 40% of those layers were of O, CO, Cl or F, and 75% on pure metals. A full layer can jam, since a step's products need their whole size in it, which can give a false lack of growth. Growth can be very sensitive to those sizes: making one residue 7% smaller cut one cycle's a hundredfold, and giving fragments that differ only in H their own sizes, in place of one, moved some onsets by over 200 K, in several functionals alike. The model also assumes that H crowds only H, that bare metal atoms crowd only each other, that a co-reactant's own O, N, halogen, Si, B, Al or Zn species crowd only each other (but for O beside a halide or oxide precursor), and that all the rest crowd each other. In DFT's layers those groups do crowd each other. The assumption stands in for a real layer's defects and for reactions on top of it, so the groups' amounts can add up to more than a real face holds. One further run has a single group."}, "checks_against_measurements": ["This model missed our pass mark against published processes (70% of each outcome right, and temperatures within 50 K, better than guessing their median and 75% in order). So did an earlier version, whose cases guided its changes. It ran at its own doses, on flat faces, and is fitted to no case, but wasn't built blind to any. Growth counted, self-limited or not, at any temperature that the paper tried, unless one foreign solid stayed favoured. The figures are rev-vdW-DF2's. Its new cases are too few for a pass. Of 6 processes that grew the metal, it grew it in 3, but all of those are just old cases with one more dose. In 6 that grew an oxide or a nitride, it grew no metal, but nothing else either. For 7 precursors, its temperatures of decomposition were a mean 219 K from the published ones (42% of the absolute temperature; +162 K with its sign), or 120 K (23%; +40 K) if their carbon can become graphite, against 85 K for guessing their median. Many of the published ones are only upper bounds, and one is disputed. On the old cases, which are no test of the changes, it grew the metal in 19 of the 24 that did (RPBE in 4, and rev-vdW-DF2 in 2 if every adsorbate crowds every other), and wrongly in 3 of the 11 that didn't. It was off by 78 K (16%; +58 K) in 18 lowest reported temperatures of growth, against 47 K for guessing, and by 267 K (50%; +255 K) in 8 of decomposition, or 126 K (24%; +37 K) with graphite, against 86 K. Temperatures outside 50 to 650 °C count as those ends, and without graphite 9 of the 15 precursors didn't decompose below 650 °C. Most of the processes that grew the metal burn the ligands of Ru, Rh or Ir, and none confirms the model's growth from a chloride, or of a silicide or an aluminide.", "Against the tabulated enthalpies of 26 whole reactions of 12 precursors (halides, carbonyls and RuO₄), for each molecule of precursor, the mean absolute error was 1.57 eV (47% of the mean size) in rev-vdW-DF2, 1.59 (47%) in r²SCAN+rVV10, 1.94 (57%) in optB88-vdW and 1.76 (52%) in RPBE. Every one was too far uphill in every method, so the methods' spread doesn't show this error. VASP repeated three of them in all but RPBE, and was a further 0.05 to 0.36 eV uphill (2% to 13% of the error). In rev-vdW-DF2, 93 differences between them of over 0.3 eV (5.1 on average) were 15% off, and 95% had the right sign. So rev-vdW-DF2 missed our pass mark (0.5 eV and 15%). For 3 that burn two precursors' ligands, the mean absolute error was 5.53 eV (8.9% of the mean size) in rev-vdW-DF2, 4.46 (7.1%) in r²SCAN+rVV10, 5.67 (9.1%) in optB88-vdW and 4.88 (7.8%) in RPBE. So rev-vdW-DF2 missed our pass mark (the same).", "Against 15 barriers of small molecules on Ru, Rh, Ir and NiAl, derived from measurements (three are those of functionals that match molecular beams, one of them RPBE), the mean absolute error was 0.41 eV (46% of the mean size) in rev-vdW-DF2, 0.50 (55%) in r²SCAN+rVV10, 0.35 (39%) in optB88-vdW and 0.16 (18%) in RPBE. On average rev-vdW-DF2 put the 7 from the gas 0.56 eV (77%) too low, the 5 splittings on the surface 0.29 eV (31%) too low and the 3 recombinations 0.28 eV (22%) too high. In rev-vdW-DF2, 29 differences between them of over 0.2 eV (0.87 on average) were 58% off, and 86% had the right sign. So rev-vdW-DF2 missed our pass mark (0.2 eV and 25%, with differences under 50% off and 85% right in sign). RPBE met it. Trends between faces are barely tested. No measured case had a halogen, a precursor or a large ligand, or was on Mo or a silicide.", "Against 9 binding energies of H, O and small molecules on Ru, Rh and Ir, derived from measurements, the mean absolute error was 0.33 eV (29% of the mean size) in rev-vdW-DF2, 0.49 (43%) in r²SCAN+rVV10, 0.33 (29%) in optB88-vdW and 0.29 (25%) in RPBE. In rev-vdW-DF2, all of them were too strong. RPBE's error is mostly that of NH₃ and two alkanes, which it binds too weakly or not at all. In rev-vdW-DF2, 7 differences between them of over 0.2 eV (0.61 on average) were 25% off, and 100% had the right sign. So rev-vdW-DF2 missed our pass mark (0.2 eV and 25%, with differences under 50% off and 85% right in sign). Trends between faces are barely tested. No measured case had a halogen, a precursor or a large ligand, or was on Mo or a compound."], "this_network": {"fragments": 45, "steps": {"with a saddle": 70, "with no saddle on their lowest proposed path": 4, "with an estimated top": 1, "dropped, since a fragment of theirs falls apart by itself": 1}, "layers": 12}, "how_steps_are_given": "Each functional's list is the reaction energy and the barrier (electronic, in eV), and log10 of the rate constant per second at 200, 300 and 400 °C. All are for the bare face, and count from reactants that lie apart, so crowding changes them. A rate is the constant times each reactant's coverage, and a landing's is for one site at its dose's pressure. The bonds and the prefactor are rev-vdW-DF2's, and the prefactor goes with the electronic barrier at 300 °C. The lists of fastest steps rank only scissions, chosen transfers and desorption, and not additions or most other reverse steps, which may be faster.", "cycle": {"simulation": "rev-vdW-DF2's at 150 °C", "outcome": "self-limited growth", "its last cycle's balance for each Ir atom, to two figures, without traces but with side reactions, which an endless supply of gas can make huge": "18 IrF6(g) + 68 HCOOH(g) → Ir(s) + 17 IrF4(g) + 49 CO2(g) + 19 CO(g) + 29 H2(g) + 19 H2O(g) + 40 HF(g)", "doubt": "For its gases to leave at 150 °C, the model's crowding has to weaken their binding: IrF4's by at least 1.7 eV. On a real face they may stay, or react in another way.", "route": "One closed route along that cycle's net flows, for one unit of Ir. Others run beside it, so its net reaction needn't be the balance.", "net": {"reaction": "IrF6(g) + 3 HCOOH(g) → Ir(s) + 3 CO2(g) + 6 HF(g)", "electronic energy, and free energy at 200, 300 and 400 °C with each gas at 1 bar, in eV": {"rev-vdW-DF2": [-5.94, -9.29, -9.94, -10.6], "r²SCAN+rVV10": [-5.69, -9.04, -9.69, -10.35], "optB88-vdW": [-5.69, -9.04, -9.69, -10.35], "RPBE": [-6.31, -9.66, -10.31, -10.97]}, "agreement": "The functionals agree on the sign at 300 °C, where they differ by up to 0.62 eV, or 6% of its mean size.", "by_other_methods": {"about": "Enthalpy at 298 K, partly from measurement. The gases and the solid's free atoms are in each method, in Gaussians, with rev-vdW-DF2's vibrations. The atoms condense by their elements' measured enthalpies of sublimation (CRC Handbook, 2000), and a compound forms from its elements in rev-vdW-DF2. It has no spin–orbit coupling, whose lowering of a heavy atom would put deposition further downhill. No rate or simulation uses it. Against the tabulated enthalpies of 12 reductions of gaseous halides and oxides by H₂, the mean absolute error was 0.46 eV (20% of the mean size) in ωB97M-V, 0.55 (23%) in ωB97M(2) and 0.35 (15%) in CCSD(T). So ωB97M-V missed our pass mark (0.5 eV and 15%). On the 26 reactions by which the slabs' methods were checked, the mean absolute error was 0.72 eV (21% of the mean size) in ωB97M-V, 0.85 (25%) in ωB97M(2) and 0.32 (9.4%) in CCSD(T). On the 3 that burn ligands, the mean absolute error was 1.68 eV (2.7% of the mean size) in ωB97M-V, 1.68 (2.7%) in ωB97M(2) and 0.32 (2.1%) in CCSD(T) (on the 1 that gave a value). No scored case had Rh or Ir.", "enthalpy_at_25_°C_eV": {"CCSD(T)": -8.3, "ωB97M-V": -7.71, "ωB97M(2)": -7.5}}}, "doses": [{"dose": "IrF6", "sum": "IrF6(g) → Ir(s) + 6 F*", "steps": [{"step": "IrF6(g) → IrF6*", "rev-vdW-DF2": [-2.92, 0.0, 3.7, 3.6, 3.6], "r²SCAN+rVV10": [-3.47, 0.0, 3.7, 3.6, 3.6], "optB88-vdW": [-3.07, 0.0, 3.7, 3.6, 3.6], "RPBE": [-1.76, 0.0, 3.7, 3.6, 3.6]}, {"step": "IrF6* → IrF5* + F*", "rev-vdW-DF2": [-1.56, 0.0, 12.4, 12.4, 12.4], "r²SCAN+rVV10": [-1.84, 0.0, 12.8, 12.7, 12.7], "optB88-vdW": [-1.53, 0.0, 12.5, 12.4, 12.4], "RPBE": [-1.09, 0.03, 12.0, 12.1, 12.1], "bonds_at_the_saddle": "Ir–F 2.19 Å", "log10_prefactor": 12.4}, {"step": "IrF5* → IrF4* + F*", "rev-vdW-DF2": [-0.74, 0.13, 11.6, 11.8, 12.0], "r²SCAN+rVV10": [-0.54, 0.23, 10.6, 11.0, 11.3], "optB88-vdW": [-0.77, 0.13, 11.7, 11.9, 12.1], "RPBE": [-1.2, 0.16, 11.3, 11.6, 11.8], "bonds_at_the_saddle": "Ir–F 2.46 Å", "log10_prefactor": 13.0}, {"step": "IrF4* → IrF3* + F*", "note": "Its lowest proposed path had no saddle. Any further barrier is the height of a pose on that path over the lowest one.", "rev-vdW-DF2": [-0.87, 0.0, 13.0, 13.1, 13.1], "r²SCAN+rVV10": [-1.01, 0.0, 13.0, 13.1, 13.1], "optB88-vdW": [-0.76, 0.0, 13.0, 13.1, 13.1], "RPBE": [-0.46, 0.07, 11.7, 11.8, 11.9], "log10_prefactor": 13.1}, {"step": "IrF3* → IrF2* + F*", "note": "Its lowest proposed path had no saddle. Any further barrier is the height of a pose on that path over the lowest one.", "rev-vdW-DF2": [-1.14, 0.0, 13.0, 13.1, 13.1], "r²SCAN+rVV10": [-1.22, 0.0, 13.0, 13.1, 13.1], "optB88-vdW": [-1.09, 0.0, 13.0, 13.1, 13.1], "RPBE": [-1.24, 0.0, 13.0, 13.1, 13.1], "log10_prefactor": 13.1}, {"step": "IrF2* → IrF* + F*", "note": "Its lowest proposed path had no saddle. Any further barrier is the height of a pose on that path over the lowest one.", "rev-vdW-DF2": [-0.81, 0.06, 12.8, 13.0, 13.1], "r²SCAN+rVV10": [-0.77, 0.19, 11.4, 11.8, 12.1], "optB88-vdW": [-0.79, 0.05, 12.9, 13.1, 13.1], "RPBE": [-0.89, 0.0, 13.0, 13.1, 13.1], "log10_prefactor": 13.5}, {"step": "IrF* → Ir* + F*", "rev-vdW-DF2": [0.41, 0.82, 3.8, 5.3, 6.3], "r²SCAN+rVV10": [0.34, 0.81, 3.9, 5.4, 6.4], "optB88-vdW": [0.38, 0.8, 4.0, 5.5, 6.5], "RPBE": [0.52, 0.88, 3.1, 4.8, 5.9], "bonds_at_the_saddle": "Ir–F 2.77 Å", "log10_prefactor": 12.5}, {"step": "Ir* → Ir(s)", "reaction_energy_eV": {"rev-vdW-DF2": -0.52, "r²SCAN+rVV10": -0.51, "optB88-vdW": -0.49, "RPBE": -0.47}}]}, {"dose": "HCOOH", "sum": "3 HCOOH(g) + 6 F* → 3 CO2(g) + 6 HF(g)", "steps": [{"step": "HCOOH(g) → HCOOH*", "times": "3", "rev-vdW-DF2": [-1.11, 0.0, 5.1, 5.0, 5.0], "r²SCAN+rVV10": [-1.35, 0.0, 5.1, 5.0, 5.0], "optB88-vdW": [-1.12, 0.0, 5.1, 5.0, 5.0], "RPBE": [-0.47, 0.0, 5.1, 5.0, 4.9]}, {"step": "HCOOH* + F* → HCOO* + HF*", "times": "3", "rev-vdW-DF2": [-0.35, 0.03, 12.3, 12.3, 12.2], "r²SCAN+rVV10": [-0.31, 0.02, 12.4, 12.4, 12.3], "optB88-vdW": [-0.33, 0.06, 12.0, 12.1, 12.1], "RPBE": [-0.4, 0.12, 11.3, 11.4, 11.5], "bonds_at_the_saddle": "O–H 1.47 Å, H–F 1.01 Å", "log10_prefactor": 12.5}, {"step": "HCOO* → CO2* + H*", "times": "3", "rev-vdW-DF2": [0.17, 1.13, 2.2, 4.1, 5.4], "r²SCAN+rVV10": [0.15, 1.19, 1.5, 3.5, 5.0], "optB88-vdW": [0.23, 1.16, 1.9, 3.9, 5.2], "RPBE": [0.12, 1.01, 3.5, 5.2, 6.4], "bonds_at_the_saddle": "C–H 1.33 Å", "log10_prefactor": 14.1}, {"step": "CO2* → CO2(g)", "times": "3", "rev-vdW-DF2": [0.62, 0.62, 9.2, 10.3, 11.0], "r²SCAN+rVV10": [0.79, 0.79, 7.4, 8.8, 9.7], "optB88-vdW": [0.61, 0.61, 9.3, 10.3, 11.1], "RPBE": [0.07, 0.07, 13.0, 13.1, 13.1], "log10_prefactor": 15.7}, {"step": "F* + H* → HF*", "times": "3", "rev-vdW-DF2": [0.85, 1.17, 1.5, 3.6, 5.1], "r²SCAN+rVV10": [1.05, 1.37, -0.6, 1.9, 3.6], "optB88-vdW": [0.84, 1.18, 1.4, 3.5, 5.0], "RPBE": [0.73, 1.1, 2.2, 4.2, 5.6], "bonds_at_the_saddle": "F–H 1.25 Å", "log10_prefactor": 13.9}, {"step": "HF* → HF(g)", "times": "6", "rev-vdW-DF2": [0.28, 0.28, 11.3, 11.7, 12.0], "r²SCAN+rVV10": [0.39, 0.39, 10.1, 10.7, 11.1], "optB88-vdW": [0.29, 0.29, 11.2, 11.6, 11.9], "RPBE": [0.02, 0.02, 13.0, 13.1, 13.1], "log10_prefactor": 14.2}]}]}, "competing_reactions": {"fastest_steps_of_each_reactant_and_ligand": {"IrF6*": [{"step": "IrF6* → IrF5* + F*", "values": "as above"}, {"step": "IrF6* + H* → IrF5* + HF*", "note": "Its top isn't a converged saddle, but is held where a learned potential's was.", "rev-vdW-DF2": [-0.71, 4.1, 5.9, 7.3], "r²SCAN+rVV10": [-0.79, 1.19, 2.8, 4.8, 6.3], "optB88-vdW": [-0.68, 1.09, 3.8, 5.7, 7.1], "RPBE": [-0.37, 1.34, 1.1, 3.5, 5.1], "log10_prefactor": 15.3}, {"step": "IrF6* → IrF6(g)", "rev-vdW-DF2": [2.92, 2.92, -14.2, -8.9, -5.2], "r²SCAN+rVV10": [3.47, 3.47, -20.0, -13.7, -9.3], "optB88-vdW": [3.07, 3.07, -15.7, -10.2, -6.3], "RPBE": [1.76, 1.76, -1.8, 1.3, 3.5], "log10_prefactor": 16.8}], "HCOOH*": [{"step": "HCOOH* + F* → HCOO* + HF*", "values": "as above"}, {"step": "HCOOH* → COOH* + H*", "rev-vdW-DF2": [-1.01, 0.1, 11.7, 11.8, 11.9], "r²SCAN+rVV10": [-1.17, 0.06, 12.1, 12.1, 12.2], "optB88-vdW": [-0.94, 0.16, 11.1, 11.3, 11.5], "RPBE": [-0.99, 0.21, 10.6, 10.9, 11.1], "bonds_at_the_saddle": "C–H 1.16 Å", "log10_prefactor": 12.7}, {"step": "HCOOH* → HCOO* + H*", "rev-vdW-DF2": [-1.2, 0.24, 11.6, 11.8, 11.9], "r²SCAN+rVV10": [-1.36, 0.28, 11.2, 11.4, 11.7], "optB88-vdW": [-1.18, 0.24, 11.6, 11.8, 12.0], "RPBE": [-1.13, 0.2, 12.0, 12.1, 12.2], "bonds_at_the_saddle": "O–H 1.57 Å", "log10_prefactor": 13.9}, {"step": "HCOOH* → HCOOH(g)", "rev-vdW-DF2": [1.11, 1.11, 5.1, 7.1, 8.4], "r²SCAN+rVV10": [1.35, 1.35, 2.7, 5.0, 6.7], "optB88-vdW": [1.12, 1.12, 5.0, 7.0, 8.3], "RPBE": [0.47, 0.47, 12.0, 12.7, 13.1], "log10_prefactor": 16.9}]}, "the_precursor_alone": {"about": "One dose and purge of the precursor on the clean face at 400 °C, in rev-vdW-DF2's simulation.", "gases_given_off_less_taken_up_per_nm2": {"IrF4(g)": 55000, "IrF6(g)": -37000, "IrF5(g)": 0.52}, "left_on_each_nm2": {"F*": 6.5, "IrF*": 1.5, "IrF2*": 0.18}, "doubt": "For its gases to leave at 400 °C, the model's crowding has to weaken their binding: IrF5's by at least 1.7 eV. On a real face they may stay, or react in another way.", "one_of_its_routes": "1/2 Ir(s) + IrF6(g) → 3/2 IrF4(g)", "steps": [{"step": "IrF6(g) → IrF6*", "values": "as above"}, {"step": "IrF6* → IrF5* + F*", "values": "as above"}, {"step": "IrF5* → IrF4* + F*", "values": "as above"}, {"step": "IrF4* → IrF4(g)", "times": "3/2", "rev-vdW-DF2": [3.29, 3.29, -17.4, -11.4, -7.3], "r²SCAN+rVV10": [3.53, 3.53, -19.9, -13.5, -9.0], "optB88-vdW": [3.38, 3.38, -18.3, -12.2, -7.9], "RPBE": [2.24, 2.24, -6.2, -2.2, 0.6], "log10_prefactor": 17.6}, {"step": "Ir(s) → Ir*", "times": "1/2", "reaction_energy_eV": {"rev-vdW-DF2": 0.52, "r²SCAN+rVV10": 0.51, "optB88-vdW": 0.49, "RPBE": 0.47}}, {"step": "Ir* + F* → IrF*", "times": "1/2", "rev-vdW-DF2": [-0.41, 0.42, 8.4, 9.2, 9.7], "r²SCAN+rVV10": [-0.34, 0.47, 7.8, 8.7, 9.3], "optB88-vdW": [-0.38, 0.41, 8.4, 9.2, 9.7], "RPBE": [-0.52, 0.36, 8.9, 9.6, 10.1], "bonds_at_the_saddle": "Ir–F 2.77 Å", "log10_prefactor": 12.8}, {"step": "IrF* + F* → IrF2*", "times": "1/2", "note": "Its lowest proposed path had no saddle. Any further barrier is the height of a pose on that path over the lowest one.", "rev-vdW-DF2": [0.81, 0.87, 3.9, 5.6, 6.8], "r²SCAN+rVV10": [0.77, 0.97, 2.9, 4.8, 6.1], "optB88-vdW": [0.79, 0.84, 4.2, 5.8, 6.9], "RPBE": [0.89, 0.89, 3.3, 5.0, 6.3], "log10_prefactor": 13.3}, {"step": "IrF2* + F* → IrF3*", "times": "1/2", "note": "Its lowest proposed path had no saddle. Any further barrier is the height of a pose on that path over the lowest one.", "rev-vdW-DF2": [1.14, 1.14, 0.5, 2.7, 4.3], "r²SCAN+rVV10": [1.22, 1.22, -0.4, 2.0, 3.6], "optB88-vdW": [1.09, 1.09, 1.1, 3.2, 4.7], "RPBE": [1.24, 1.24, -0.6, 1.8, 3.5], "log10_prefactor": 12.7}, {"step": "IrF3* + F* → IrF4*", "times": "1/2", "note": "Its lowest proposed path had no saddle. Any further barrier is the height of a pose on that path over the lowest one.", "rev-vdW-DF2": [0.87, 0.87, 3.6, 5.3, 6.5], "r²SCAN+rVV10": [1.01, 1.01, 2.0, 4.0, 5.4], "optB88-vdW": [0.76, 0.76, 4.7, 6.2, 7.3], "RPBE": [0.46, 0.53, 6.6, 7.6, 8.3], "log10_prefactor": 12.9}]}, "by_thermodynamics": {"about": "Each reactant's most favourable overall reaction by itself or with the film, whatever its rate, among the calculated solids and this network's gases, by rev-vdW-DF2's free energy at 300 °C.", "IrF6": "none", "HCOOH": {"reaction": "HCOOH(g) → 3/4 CO2(g) + 1/4 CH4(g) + 1/2 H2O(g)", "electronic energy, and free energy at 200, 300 and 400 °C with each gas at 1 bar, in eV": {"rev-vdW-DF2": [-0.48, -0.78, -0.84, -0.9], "r²SCAN+rVV10": [-0.51, -0.81, -0.87, -0.93], "optB88-vdW": [-0.5, -0.8, -0.86, -0.92], "RPBE": [-0.62, -0.92, -0.98, -1.04]}, "agreement": "The functionals agree on the sign at 300 °C, where they differ by up to 0.14 eV, or 16% of its mean size."}}, "decomposition_in_the_gas": {"method": "Single points in Gaussian bases in our DFT code, on PBE0-D3(BJ) structures, for the single steps that a search with the learned potential OrbMol-v2 found likeliest. Saddles have transition-state theory's rates, and bonds that break without one a ceiling, from rejoining at every collision. The rates are for 10 Pa of the vapour in 100 Pa of N2, and are forward ones alone, so less is lost where the products rejoin. Surfaces, chains and routes of several steps aren't counted, and can be far faster. Against 5 measured rates of silanes' and aluminium alkyls' eliminations at high pressure, the rates were off by a mean factor of 18.1 in ωB97M-V, 19.8 in PBE0-D3(BJ) and 86.0 in r²SCAN-D4. As free-energy barriers, in ωB97M-V, 8 differences between them of over 0.2 eV (0.68 on average) were 29% off, and 100% had the right sign. So ωB97M-V missed our pass mark (tenfold, with differences under 50% off and 85% right in sign). No transition metal's rate was checked, nor the slowing at low pressure. These rates aren't in the simulation.", "IrF6": {"fastest_at_400_°C": "IrF6 → IrF5 + F", "log10 of a ceiling on the calculated channels' forward rate per second at 200, 300 and 400 °C": {"ωB97M-V": [-12.5, -7.4, -4.0], "PBE0-D3(BJ)": [-14.9, -9.2, -5.4], "r²SCAN-D4": [-21.1, -14.2, -9.4], "ωB97M(2)": [-13.8, -8.3, -4.7], "CCSD(T)": [-13.4, -8.0, -4.5]}}, "HCOOH": {"fastest_at_400_°C": "HCOOH → H2O + CO", "log10 of the calculated channels' forward rate per second at 200, 300 and 400 °C": {"ωB97M-V": [-18.4, -13.1, -9.4], "PBE0-D3(BJ)": [-18.0, -12.8, -9.1], "r²SCAN-D4": [-16.7, -11.7, -8.2], "ωB97M(2)": [-18.3, -13.0, -9.3], "CCSD(T)": [-18.4, -13.1, -9.3]}}}}, "simulated_growth": {"about": "Simulated every 25 °C. Growth is the metal's atoms a nm² in the last cycle, and counts from 0.15. It's unlimited, as in chemical vapour deposition, if it's over 30 or if a dose of the precursor by itself still deposits over a quarter as much after 200 to 1,900 s of it, on the shared steps, which lack any traps or routes that this cycle's add. That deposit may then still be changing, by tenfold or more. What one reactant deposits otherwise is named at about that share, and etching is a net loss of the metal. Such rates assume an endless supply of gas. Self-limited growth needn't be saturated, since the cycle may clear the residues that stop a reactant by itself. A window is where growth is self-limited, the metal's share of the deposit is within 9 at.% of the film's, the precursor doesn't go on depositing with its residues, and no foreign solid is named. One is named only if it's favoured at the end of every dose (in unlimited growth, of the precursor's), among the elements and the incomplete set of compounds, nearly all binary, that were calculated. The face also has to hold over one atom a nm² of each of its foreign elements, even if only in whole ligands, so a solid may be favoured within a window too. Of several, the one that gains most for each of its atoms is named, though another may be more stable. Where the cycles swing, and no solid passes that test in all of them, one that passes it in over half of them is named. All four functionals put every checked deposition from a halide, a carbonyl or RuO4 too far uphill, by about half of its enthalpy's mean size, so a lack of growth, or etching, may be false even where they agree.", "doubt": "In the model all sites are alike, and each fragment and top has the best place that was found, so on this face every site can act as the step's edge, and the terraces have no paths of their own. IrF4 leaves as fast as its vapour pressure in the model allows at 50 to 75 °C in r²SCAN+rVV10; 50 °C in optB88-vdW. That rate is an upper bound, and the pressure can be several powers of ten off, so any etching, onset or end of growth there is unsure. ", "rev-vdW-DF2": {"outcomes": {"50 to 100 °C": "no growth of Ir", "125 to 150 °C": "self-limited growth", "175 °C": "no growth of Ir", "200 to 650 °C": "etching"}, "°C": [100, 150, 200, 250, 300, 350, 400], "Ir in a cycle": [0.015, 0.54, -45, -510, -2400, -7700, -18000], "Ir from the precursor alone": [0, 0, -47, -510, -2400, -7700, -18000], "at_100_°C_where_the_cycles_give_no_growth": {"left_on_each_nm2": {"CO*": 9.6, "H*": 5.5}, "most_limiting_step": "IrF* → Ir* + F*, in the dose and purge of IrF6. Its barrier on the bare face is 0.82 eV. Made ten times faster both ways, it raises the growth a few cycles later from 0.015 to 0.19, the most of 21 tried that pile up no residue. Over the last 20 of 200 more cycles the mean growth is 0.19 with that haste, and 0.015 without. It makes a bare adatom, which real growth may not need."}}, "r²SCAN+rVV10": {"outcomes": {"50 °C": "self-limited growth", "75 to 250 °C": "no growth of Ir", "275 to 300 °C": "self-limited growth", "325 to 650 °C": "etching"}, "°C": [100, 150, 200, 250, 300, 350, 400], "Ir in a cycle": [0, 0, 0, 0.037, 0.29, -0.77, -36000], "Ir from the precursor alone": [0, 0, 0, 0, 0, -2.2, -36000], "still_changing_in_the_last_cycle": "50 °C"}, "optB88-vdW": {"outcomes": {"50 to 75 °C": "self-limited growth", "100 to 150 °C": "no growth of Ir", "175 to 650 °C": "etching"}, "°C": [100, 150, 200, 250, 300, 350, 400], "Ir in a cycle": [-0.064, -0.0081, -4.2, -1200, -9300, -25000, -40000], "Ir from the precursor alone": [0, 0, -4.5, -1200, -9300, -25000, -40000]}, "RPBE": {"outcomes": {"50 to 650 °C": "etching"}, "°C": [100, 150, 200, 250, 300, 350, 400], "Ir in a cycle": [-440, -8400, -4900, -4200, -3900, -4200, -4400], "Ir from the precursor alone": [-450, -9000, -5400, -4700, -4500, -4500, -4400], "where_the_layer_swings_from_cycle_to_cycle_so_that_the_last_ones'_mean_is_given": "225 °C"}, "rev-vdW-DF2, if every adsorbate crowds every other": {"50 to 75 °C": "self-limited growth", "100 °C": "no growth of Ir", "125 to 150 °C": "self-limited growth", "175 to 650 °C": "etching"}, "rev-vdW-DF2, if a metal atom can join or leave the film with one halogen, as at a kink": {"50 to 100 °C": "self-limited growth", "125 to 650 °C": "etching"}}, "one_simulated_cycle": {"about": "Cycle 3 of rev-vdW-DF2's simulation at 150 °C, on each nm². Only the largest amounts are given.", "doses": [{"dose": "IrF6", "gases_given_off_less_taken_up": {"IrF6(g)": -9.9, "IrF4(g)": 9.3, "CO(g)": 9.3, "HF(g)": 5.5}, "left_after_its_purge": {"F*": 17}}, {"dose": "HCOOH", "gases_given_off_less_taken_up": {"HCOOH(g)": -37, "CO2(g)": 27, "HF(g)": 16, "H2(g)": 16, "H2O(g)": 10, "CO(g)": 0.88, "IrF6(g)": 0.013}, "left_after_its_purge": {"CO*": 9.3, "H*": 5.5}}]}, "simulated_window_up_to_400_°C": {"rev-vdW-DF2": "125 to 150 °C", "r²SCAN+rVV10": "50 and 275 to 300 °C", "optB88-vdW": "50 to 75 °C", "RPBE": "none", "agreement": "The functionals disagree on whether there is one.", "rev-vdW-DF2, if every adsorbate crowds every other": "50 to 75 and 125 to 150 °C", "rev-vdW-DF2, if a metal atom can join or leave the film with one halogen, as at a kink": "50 to 100 °C", "caveat": "Within rev-vdW-DF2's window, a long dose of the precursor by itself favours solid IrF3. It might go on decomposing on that solid, which the model can't show, so a real window may end far lower."}}